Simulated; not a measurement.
{"material": "amorphous Si₂₈Te₆₅Se₇", "family": "selector and phase-change alloys", "design": {"base": "Te", "second": "Se", "second_percent": 7, "third": "Si", "third_percent": 28, "fourth": null, "fourth_percent": 0}, "nominal_atomic_percent": {"Se": 7.0, "Si": 28.0, "Te": 65.0}, "method": "One cell of this glass, which learned potentials quenched from the melt and DFT then relaxed. One cell's values scatter about the glass's. The melts were cooled under a load, which was chosen to bring six trial glasses near their measured densities. So fast a quench leaves more disorder than a real glass has, and the composition may really crystallise or unmix. VASP then calculated the cells in r²SCAN+rVV10 at one k-point, without spin. A cell counts as relaxed if no force is over 0.15 eV/Å. A learned potential proposes how the ions follow a strain or a field, and directions in which it slides are pinned. That can leave one cell's modulus a fifth too high. The moduli are Voigt's averages, an upper bound. Neighbours are counted within 0.4 Å of the sum of their covalent radii but not across four-membered rings, and their means are over the atoms. The mean bond length averages each kind of bond's median. The formation energy is from the elements' crystals and molecules, whose runs had their own cutoff and k-meshes, with no correction. The electrons' responses are plain r²SCAN's. The spectrum is of independent electrons on a finer mesh, with the empty bands raised by HSE06's shift. Tauc's line is fitted where α is 100,000 to 400,000 per cm. The index is at 1550 nm, from that spectrum alone. The index leaves out the defects' absorption, below the Tauc gap or under 0.25 eV in r²SCAN. A nearly gapless cell's index can be a fifth from the others'.", "check_against_measurements": {"summary": "Against measurements on chalcogenide films and glasses, this method's mean error, and its root-mean-square error in a change, were: density 3% low and 4% (32 cases, and 1 with no value); Young's modulus 14% low and 20% (32 cases); index 7% high and 11% (18 cases); dielectric constant κ 4% high and 24% (8 cases, and 2 with no value); Tauc gap 22% low and 29% (27 cases). Over amorphous materials of all sorts, they were 1% high and 2% for 50 bond lengths, and 1% high and 13% for 53 coordination numbers. Between like materials the Tauc gap did no better than predicting no change. There were too few cases to judge dielectric constant κ. No formation energy or thermal conductivity was compared.", "properties": {"density": {"bar": "met", "least_change_taken_as_resolved": "10%"}, "Young's modulus": {"bar": "missed, with an error in a change of 20%, against a bar of 13% and 44% for predicting no change", "least_change_taken_as_resolved": "22%"}, "refractive index": {"bar": "missed, with an error in a change of 11%, against a bar of 3.5% and 22% for predicting no change", "least_change_taken_as_resolved": "13%"}, "mean bond length": {"bar": "missed, with an error in a change of 2.7% among films, against a bar of 2% and 22% for predicting no change", "least_change_taken_as_resolved": "4%"}, "mean coordination number": {"bar": "missed, with an error in a change of 13% (15% among films), against a bar of 10% and 69% for predicting no change", "least_change_taken_as_resolved": "17%"}}, "failed": {"Tauc gap, between like materials": "an error in a change of 29%, against a bar of 9% and 24% for predicting no change"}}, "atoms_in_the_cell": {"Se": 7, "Si": 28, "Te": 65}, "density_g_per_cm3": 4.401, "youngs_modulus_gpa": 15.253, "mean_coordination": 2.56, "mean_bond_length_angstrom": 2.543, "formation_energy_ev_per_atom": -0.018, "static_dielectric_constant": 10.683, "refractive_index": 2.878, "tauc_gap_ev": 1.352, "bulk_modulus_gpa": 10.628, "shear_modulus_gpa": 6.049, "electronic_dielectric_constant": 7.898, "hse06_gap_between_levels_at_gamma_ev": 1.101, "failures": [], "structure_from_the_learned_potential": {"cubic_cell_side_angstrom": 15.225, "positions_angstrom": {"Se": [[12.837, 8.535, 1.63], [7.584, 8.956, 14.344], [13.829, 8.182, 5.721], [0.002, 13.862, 10.358], [1.832, 6.286, 6.443], [3.613, 12.107, 9.635], [3.933, 0.572, 3.662]], "Si": [[12.035, 1.079, 0.486], [3.447, 4.012, 2.19], [14.781, 6.326, 6.73], [9.698, 12.037, 2.538], [8.137, 9.011, 12.11], [1.542, 0.231, 10.974], [4.897, 13.587, 10.88], [1.581, 9.956, 15.033], [14.36, 6.737, 9.006], [14.625, 7.748, 0.38], [12.563, 4.834, 14.97], [4.6, 2.75, 3.756], [4.146, 13.534, 7.897], [6.656, 7.619, 7.228], [9.489, 0.301, 3.6], [9.694, 9.831, 14.607], [13.801, 0.179, 11.29], [10.931, 8.049, 0.388], [1.959, 4.149, 5.631], [3.969, 11.343, 4.719], [11.05, 14.327, 4.86], [3.745, 11.933, 0.674], [6.234, 6.181, 10.6], [9.762, 6.226, 1.412], [13.876, 9.601, 7.543], [3.652, 0.513, 1.383], [11.594, 0.498, 8.129], [6.917, 5.075, 1.892]], "Te": [[9.664, 12.255, 0.036], [6.845, 2.606, 2.591], [9.507, 1.952, 8.096], [11.71, 4.794, 2.123], [3.866, 10.269, 13.969], [9.4, 13.296, 6.473], [7.849, 5.477, 7.224], [1.151, 4.181, 3.191], [14.758, 5.116, 10.867], [1.281, 0.802, 0.69], [8.425, 2.068, 5.104], [5.61, 12.651, 6.076], [15.026, 5.287, 15.088], [2.72, 7.049, 12.342], [0.32, 2.887, 7.133], [13.263, 14.221, 14.981], [2.565, 1.559, 9.08], [6.35, 10.229, 10.777], [0.345, 8.935, 9.275], [4.403, 3.62, 6.067], [14.028, 11.959, 6.758], [4.632, 6.178, 1.749], [8.388, 6.27, 3.547], [7.91, 13.526, 3.556], [4.953, 7.785, 9.122], [3.122, 9.334, 5.955], [1.434, 8.338, 1.757], [5.282, 6.326, 12.935], [10.389, 10.138, 12.188], [11.836, 6.812, 9.148], [5.244, 7.785, 5.13], [10.03, 9.234, 5.567], [5.891, 14.952, 9.009], [6.747, 12.613, 12.296], [3.344, 14.688, 12.534], [8.234, 5.073, 14.977], [8.443, 2.353, 12.5], [8.616, 6.815, 10.987], [5.197, 13.998, 0.4], [11.996, 2.696, 13.734], [9.595, 0.786, 1.075], [9.157, 0.558, 10.586], [0.166, 10.978, 4.506], [2.062, 12.978, 4.412], [2.231, 4.925, 10.557], [8.937, 9.691, 2.989], [11.578, 9.497, 8.593], [5.757, 2.47, 11.925], [13.561, 4.389, 5.743], [11.894, 14.288, 12.54], [12.018, 12.608, 3.333], [1.257, 12.326, 0.619], [11.615, 6.715, 13.546], [13.012, 1.891, 9.64], [4.798, 10.482, 2.478], [0.166, 1.681, 12.516], [14.947, 9.158, 13.524], [11.114, 13.329, 8.781], [6.261, 3.906, 9.49], [12.834, 0.478, 5.939], [13.21, 1.937, 2.529], [4.09, 2.678, 0.104], [14.87, 14.921, 2.638], [8.048, 9.749, 7.413], [2.143, 14.805, 7.044]]}}, "structure_relaxed_by_dft": {"cubic_cell_side_angstrom": 15.375, "positions_angstrom": {"Se": [[13.026, 8.576, 1.601], [7.759, 9.011, 14.409], [14.286, 8.261, 5.702], [15.334, 14.022, 10.552], [1.962, 6.258, 6.618], [3.624, 12.236, 9.757], [3.735, 0.707, 3.72]], "Si": [[12.18, 1.131, 0.552], [3.522, 4.11, 2.24], [15.055, 6.406, 6.842], [9.723, 12.104, 2.531], [8.249, 9.131, 12.155], [1.537, 0.22, 11.148], [4.904, 13.703, 11.023], [1.668, 9.981, 15.207], [14.636, 6.817, 9.106], [14.813, 7.765, 0.345], [12.659, 4.859, 15.176], [4.605, 2.805, 3.809], [4.2, 13.627, 7.991], [6.714, 7.747, 7.245], [9.542, 0.228, 3.604], [9.87, 9.881, 14.698], [13.907, 0.221, 11.42], [11.103, 8.125, 0.381], [2.008, 4.165, 5.687], [4.009, 11.423, 4.782], [11.079, 14.434, 4.933], [3.752, 12.076, 0.774], [6.31, 6.329, 10.63], [9.889, 6.364, 1.466], [14.193, 9.656, 7.517], [3.559, 0.585, 1.425], [11.594, 0.52, 8.258], [7.05, 5.131, 1.969]], "Te": [[9.781, 12.286, 0.019], [6.888, 2.598, 2.654], [9.522, 1.998, 8.302], [11.807, 4.878, 2.175], [3.95, 10.46, 14.182], [9.396, 13.44, 6.559], [7.857, 5.576, 7.181], [1.222, 4.304, 3.225], [15.058, 5.125, 10.894], [1.204, 0.613, 0.61], [8.394, 2.033, 5.033], [5.65, 12.772, 6.13], [15.129, 5.294, 15.229], [2.775, 6.883, 12.361], [0.311, 2.855, 7.078], [13.389, 14.428, 15.125], [2.564, 1.487, 9.207], [6.417, 10.374, 10.902], [0.44, 9.032, 9.347], [4.467, 3.639, 6.136], [14.274, 12.044, 6.763], [4.771, 6.234, 1.759], [8.518, 6.301, 3.637], [7.941, 13.626, 3.518], [5.017, 7.943, 9.148], [3.097, 9.451, 6.019], [1.49, 8.283, 1.722], [5.405, 6.441, 12.975], [10.537, 10.219, 12.274], [12.121, 6.918, 9.4], [5.236, 7.919, 5.18], [10.171, 9.35, 5.62], [5.952, 15.029, 9.121], [6.693, 12.709, 12.517], [3.318, 14.756, 12.701], [8.355, 5.188, 15.2], [8.356, 2.41, 12.589], [8.712, 6.947, 10.982], [5.133, 14.199, 0.506], [12.057, 2.74, 13.934], [9.73, 0.757, 1.111], [9.114, 0.571, 10.711], [15.346, 11.554, 4.253], [2.191, 13.14, 4.459], [2.387, 4.706, 10.618], [8.996, 9.768, 3.047], [11.845, 9.515, 8.489], [5.679, 2.563, 11.957], [13.794, 4.508, 5.805], [11.992, 14.552, 12.718], [12.025, 12.733, 3.335], [1.221, 12.295, 0.747], [11.708, 6.725, 13.719], [13.105, 1.892, 9.724], [4.84, 10.58, 2.534], [0.14, 1.726, 12.643], [15.178, 9.22, 13.677], [11.037, 13.513, 8.869], [6.248, 4.017, 9.573], [12.843, 0.436, 6.062], [13.382, 2.008, 2.587], [4.161, 2.728, 0.182], [14.998, 15.137, 2.737], [8.161, 9.841, 7.457], [2.178, 14.953, 7.178]]}}, "run_times": ["melt and quench on a learned NEP in LAMMPS, and an anneal on PET-MAD-S 1.6, 6 runs (100 atoms): 985 to 1,109 s each on 4 vCPUs (AMD EPYC).", "r²SCAN+rVV10 relaxation in VASP, 6 runs (100 atoms): 670 to 1,442 s each on 16 vCPUs (AMD EPYC, Intel Xeon).", "r²SCAN response to a field in VASP, 4 runs (100 atoms): 1,415 to 3,661 s each on 16 vCPUs (AMD EPYC, Intel Xeon).", "r²SCAN+rVV10 force constants in VASP, 4 runs (100 atoms): 717 to 984 s each on 16 vCPUs (AMD EPYC, Intel Xeon).", "r²SCAN+rVV10 elastic constants in VASP, 6 runs (100 atoms): 938 to 1,477 s each on 16 vCPUs (AMD EPYC, Intel Xeon).", "HSE06 levels in VASP, 4 runs (100 atoms): 191 to 285 s each on 16 vCPUs (AMD EPYC, Intel Xeon).", "r²SCAN optical spectrum in VASP, 4 runs (100 atoms): 469 to 1,209 s each on 16 vCPUs (AMD EPYC, Intel Xeon)."]}